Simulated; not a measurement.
{"formula": "GeSe2", "space_group": "Fdd2", "property": "point defect", "of": {"defect": "interstitial Se"}, "method": {"name": "r²SCAN+rVV10 supercell at one k-point, searched from several starting structures in PBEsol, corrected for its size, and set against HSE06's band edges", "program": "VASP 6.6.1, with our DFT code for the band edges and the permittivity, and pydefect 0.10.1 for the correction", "known_error": "This sort of defect wasn't checked systematically, but donors' levels deeper than 0.1 eV were 0.4 eV from measured ones on average, and anion vacancies' 0.6 eV; formation energies were 0.5 eV off for Schottky and Frenkel pairs, nearly all in halides, and a like calculation of neutral oxygen vacancies was 0.8 eV off."}, "notes": ["Charges from +2 to −2 were calculated, in a supercell of 54 atoms whose images lie 12.4 Å apart. There, at one mean-value k-point, away from Γ, VASP relaxed 19 defect structures with PBEsol, and then, with r²SCAN+rVV10, the best at each charge that the defect held. A relaxation stops, often at its first step in the second functional, once it is predicted to gain under 4 meV more in the first or 8 meV in the second, and that gain is counted. One that runs out of steps may have up to 50 meV left. The size correction (after Kumagai and Oba) uses a static permittivity of 6.5 to 9.6 by axis.", "Each charge's spin was chosen in PBEsol, at a k-point that splits degenerate levels, so a higher one may be the true one. Only its likeliest places were calculated, so a lower one may have been missed. Only the nearest neighbours are listed, so longer bonds may be left out.", "The remaining notes are on the crystal's structure and ground state.", "The gap in r²SCAN+rVV10 is typically 20 to 30% too narrow, by our tests."], "caution": "Some of these results are doubtful; see the notes after them.", "structure": {"cell": {"a": 12.382, "b": 23.671, "c": 7.163}, "sites": [["Ge", "8a", 0, 0, 0], ["Ge", "16b", 0.1235, 0.1383, -0.0163], ["Se", "16b", 0.0484, 0.0746, 0.2051], ["Se", "16b", 0.0579, 0.1288, 0.6748], ["Se", "16b", 0.0866, 0.2306, 0.0891]], "relaxed_in": "r²SCAN+rVV10", "starting_structure": "a calculated one from the Materials Project"}, "values": {"stable_charges": null, "transition_levels": null, "formation_energy_with_fermi_level_at_valence_band_top_eV": null, "formation_energy_with_fermi_level_in_mid_gap_eV": null}, "ground_state": {"method": "r²SCAN+rVV10", "program": "our DFT code", "energy_above_hull_meV_per_atom": 11, "magnetic_order": "none"}, "notes_on_the_results": {"notes": ["The band edges are HSE06's, by our DFT code, 2.5 eV apart. Aligned by the mean electrostatic potential, HSE06's valence-band top lies 0.34 eV below r²SCAN+rVV10's, and its conduction-band bottom 0.31 eV above r²SCAN+rVV10's, whose gap is 1.83 eV with the supercell's settings. Unless it is said below, a deep level stays put while those edges move, so its depth changes by that edge's shift.", "The defect's levels aren't settled, since at a charge of −2 the whole cell rearranged. Started from the same rearrangement, the perfect supercell gains nothing that matters in PBEsol, so the rearrangement is the defect's own, and reaches too far for this cell.", "The study goes on without counting those runs of the defect, so none of the numbers below is settled. As the Fermi level rises through the gap, the defect's charge goes from +2 to 0, then −2. (+2/0) lies 0.53 eV above the valence-band top and 1.95 eV below the conduction-band bottom. It takes more than one electron at once, but there the charge +1 lies 0.09 eV higher, so near that a negative U isn't shown. (0/−2) lies 2.36 eV above the valence-band top and 0.12 eV below the conduction-band bottom. It takes more than one electron at once (negative U), and there the charge −1 lies 0.63 eV higher.", "At a charge of −2, it has 2 Se at 2.53 Å. At a charge of 0, it has 1 Se at 2.33 Å and 1 Ge at 2.35 Å, and 2 Se atoms have moved 1.0 Å away from it. At a charge of +2, it has 2 Se at 2.40 to 2.45 Å.", "Formation energy, not settled: 0.64 eV with the Fermi level in mid-gap (−0.42 eV at the valence-band top and 0.41 eV at the conduction-band bottom), under the conditions of growth that favour the defect most, with a chemical potential, counted from the element at 0 K, of −0.05 eV for Se, in equilibrium with solid Ge₄Se₉ from the Materials Project. Under the conditions that favour it least, it costs 0.34 eV more. Where the energy is below zero, the defect would form until it had moved the Fermi level.", "At a charge of +2 the defect can capture an electron from the conduction-band bottom, which frees 1.87 eV. Its luminescence isn't settled, since its levels aren't, so these numbers are only for information. The atoms then move, by 8.7 amu^½ Å in mass-weighted distance, and give 0.82 eV to phonons, so the emission peaks at 1.05 eV. Of that relaxation, 0.11 eV is the correction for the cell's size, mostly for the ions' polarisation beyond it. The motion and its forces are only those within the cell. By the forces that set off that motion, the phonons' mean energy is 15 meV, and so the Huang–Rhys factor is 55. That makes the band 0.26 eV wide at half its height in the cold, and 0.49 eV at 300 K. The two states' parabolas cross 0.34 eV up, which is the classical barrier to capture without light. Any error in HSE06's gap passes into these energies. This capture is at the level (+2/+1), 0.62 eV above the valence-band top and 1.87 eV below the conduction-band bottom. That isn't among the levels above, since the state at a charge of +1 misses being stable by 0.09 eV where it comes nearest. In that state, with one unpaired electron and 81% of the atoms' spin on two Se, it has 2 Se at 2.42 to 2.93 Å, and one Se atom has moved 0.8 Å away from it.", "At a charge of +2, 0 and −2 at least one starting structure didn't settle, or rearranged the whole cell, and is left out. That near the conduction-band bottom, and at so high a charge, (0/−2) may not lie in the gap at all, given the error of the correction for the cell's size.", "These further numbers aren't settled. Another state at a charge of −2 isn't counted, since the whole cell rearranged. If it is counted, then by r²SCAN+rVV10's own states, at +2, +1, 0, −1 and −2, (0/−2) lies 0.16 eV below the conduction-band bottom.", "The remaining notes are on the crystal's structure and ground state.", "The crystal lies 11 meV per atom above another structure of this formula, one from the Materials Project in space group I-42d."]}, "run_times": {"this_property": ["Our DFT code, r²SCAN single point, 2 runs (18 atoms): 23 s (21 k-points) and 60 s (81 k-points) on 4 vCPUs (Intel Xeon 6975P-C).", "Our DFT code, r²SCAN single point with band energies, 5 runs (18 atoms): from 23 s (21 k-points, bands at 10 k-points) to 1.7 min (63 k-points, bands at 4 k-points) on 4 vCPUs, summing to 4.9 min.", "Our DFT code, HSE06 single point with band energies (18 atoms, 21 k-points, bands at 3 k-points): 3.7 min on 16 vCPUs (AMD EPYC).", "Our DFT code, r²SCAN DFPT Γ-point phonons, permittivity and Born charges with their ground state (18 atoms, 32 k-points, further k-points of its own for the field's response): 9.2 min on 4 vCPUs (AMD EPYC).", "pydefect, finite-size charge corrections, 25 runs: 2 to 3 s each on 4 vCPUs, summing to 52 s.", "Its runs, timed or not, include those on the perfect crystal, and any on an element, but not those behind its hull of competing phases."]}}